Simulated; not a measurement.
{"formula": "BeSiAs2", "space_group": "I-42d", "property": "point defect", "of": {"defect": "C on As's site"}, "method": {"name": "r²SCAN supercell at one k-point, searched from several starting structures in PBEsol, corrected for its size, and set against HSE06's band edges", "program": "VASP 6.6.1, with our DFT code for the band edges and the permittivity, and pydefect 0.10.1 for the correction", "known_error": "Twenty-four acceptors' levels were 0.26 eV from measured ones on average, and mostly too deep; formation energies were 0.5 eV off for Schottky and Frenkel pairs, nearly all in halides, and a like calculation of neutral oxygen vacancies was 0.8 eV off."}, "notes": ["Charges from +1 to −1 were calculated, in a supercell of 48 atoms whose images lie 10.0 Å apart. There, at one mean-value k-point, away from Γ, VASP relaxed six defect structures with PBEsol, and then, with r²SCAN, the best at each charge that the defect held. A relaxation stops, often at its first step in the second functional, once it is predicted to gain under 4 meV more in the first or 8 meV in the second, and that gain is counted. One that runs out of steps may have up to 50 meV left. The size correction (after Kumagai and Oba) uses a static permittivity of 10.5 to 10.8 by axis.", "Only the nearest neighbours are listed, so longer bonds may be left out.", "The remaining notes are on the crystal's structure and ground state.", "The gap in r²SCAN is typically 20 to 30% too narrow, by our tests."], "structure": {"cell": {"a": 5.334, "c": 10.646}, "sites": [["Be", "4a", 0, 0, 0], ["Si", "4b", 0, 0, 0.5], ["As", "8d", 0.2331, 0.25, 0.125]], "relaxed_in": "r²SCAN", "starting_structure": "a calculated one from the Materials Project"}, "values": {"host_band_gap_eV": 1.66, "stable_charges": [0, -1], "transition_levels": [{"charges": "0/-1", "above_valence_band_eV": 0.06, "below_conduction_band_eV": 1.6, "kind": "shallow acceptor"}], "formation_energy_with_fermi_level_at_valence_band_top_eV": {"0": 2.37, "-1": 2.42}, "formation_energy_with_fermi_level_in_mid_gap_eV": 1.6, "growth_for_these_energies": {"favours_the_defect": "most", "chemical_potentials_from_elements_at_0_K_eV": {"C": -0.13, "As": -0.17}, "in_equilibrium_with": ["solid BeAs₂ (structure by analogy)", "solid Be₂C from the Materials Project", "solid SiC from the Materials Project"]}}, "ground_state": {"method": "r²SCAN", "program": "our DFT code", "energy_above_hull_meV_per_atom": 0, "magnetic_order": "none"}, "notes_on_the_results": {"notes": ["Aligned by the mean electrostatic potential, HSE06's valence-band top lies 0.24 eV below r²SCAN's, and its conduction-band bottom 0.10 eV above r²SCAN's, whose gap is 1.32 eV with the supercell's settings. Unless it is said below, a deep level stays put while those edges move, so its depth changes by that edge's shift.", "The level (0/−1) is shallow: no deeper state of its hole was found by a search that began in PBEsol, and a hydrogen-like model with a calculated band mass of 0.47 free-electron masses binds it by roughly 0.057 eV.", "At a charge of −1, it has 2 Be at 1.87 Å and 2 Si at 1.89 Å, where As had 2 Be at 2.26 Å and 2 Si at 2.36 Å."]}, "run_times": {"this_property": ["Our DFT code, r²SCAN single point (8 atoms, 75 k-points): 7 s on 4 vCPUs (AMD EPYC).", "Our DFT code, HSE06 single point with band energies (8 atoms, 5×5×5 k-mesh, bands at 2 k-points): 38 s on 16 vCPUs (AMD EPYC).", "Our DFT code, r²SCAN single point with band energies (8 atoms, 147 k-points, bands at 4 k-points): 8 s on 4 vCPUs (AMD EPYC).", "Our DFT code, r²SCAN DFPT Γ-point phonons, permittivity and Born charges with their ground state (8 atoms, 147 k-points, further k-points of its own for the field's response): 25 s on 16 vCPUs (AMD EPYC).", "pydefect, finite-size charge corrections, 5 runs: 2 s each on 4 vCPUs (Intel Xeon), summing to 10 s.", "Its runs, timed or not, include those on the perfect crystal, and any on an element, but not those behind its hull of competing phases."]}}